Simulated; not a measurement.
{"material": "amorphous Al₅₂Hf₃₂Si₁₆ oxynitride with 10% N", "nominal_atomic_percent": {"Al": 19.57, "Hf": 12.04, "N": 6.24, "O": 56.13, "Si": 6.02}, "how_its_cells_were_made": "The learned potential PET-MAD-S 1.6 cooled 6 melts of about 100 atoms (starting temperature 4000 to 4400 K) at 87 to 98 K/ps, with its pressure corrected to DFT's, to 45% of their starting temperature, and then to 300 K in a few ps. VASP, in r²SCAN+rVV10 without spin, then relaxed each glass's atoms and volume at 0 K. Springs kept the hot anions from pairing. So fast a quench leaves more disorder than a real glass has, and the composition may really crystallise or unmix.", "cell": "Number 3 of 6. One cell's values scatter about the glass's.", "atoms_in_the_cell": {"Al": 19, "Hf": 12, "N": 7, "O": 54, "Si": 6}, "structure": {"method": "A learned potential's quench, last relaxed in r²SCAN+rVV10 by our DFT code.", "cubic_cell_side_angstrom": 10.382, "positions_angstrom": {"Al": [[4.52, 3.17, 3.93], [2.55, 9.26, 5.57], [5.66, 5.23, 0.1], [6.16, 5.63, 5.37], [2.05, 7.93, 8.41], [7.25, 0.06, 8.41], [3.15, 5.24, 9.9], [2.16, 2.44, 9.24], [8.59, 5.86, 6.69], [4.86, 8.96, 4.17], [8.24, 4.98, 9.43], [0.3, 5.46, 8.46], [3.46, 6.73, 6.38], [0.24, 3.42, 3.06], [9.18, 8.43, 8.77], [9.41, 0.6, 4.01], [2.45, 3.22, 1.7], [1.44, 0.22, 2.97], [3.66, 3.92, 6.65]], "Hf": [[0.04, 10.18, 0.31], [9.17, 2.22, 9.0], [7.36, 3.63, 3.11], [5.92, 7.49, 8.46], [5.75, 2.49, 8.92], [5.22, 6.27, 2.63], [7.48, 8.46, 5.73], [3.31, 8.37, 0.9], [1.44, 1.95, 6.12], [8.16, 2.84, 6.17], [10.12, 8.14, 4.13], [4.89, 1.02, 5.84]], "N": [[6.75, 6.07, 9.38], [8.94, 9.57, 4.95], [7.33, 1.71, 7.61], [4.77, 8.58, 2.36], [4.14, 6.28, 0.68], [7.51, 8.76, 7.82], [2.7, 0.36, 6.89]], "O": [[7.68, 4.6, 5.12], [1.98, 9.96, 1.32], [8.93, 8.49, 0.22], [8.63, 2.14, 4.25], [5.91, 2.27, 4.63], [3.32, 2.79, 5.21], [5.51, 4.66, 3.94], [0.94, 6.26, 4.21], [7.11, 9.99, 1.75], [6.98, 7.39, 1.59], [2.32, 3.72, 0.03], [1.56, 9.08, 4.09], [0.76, 1.45, 9.6], [8.15, 4.34, 7.57], [3.71, 0.04, 4.44], [0.01, 5.23, 6.67], [5.47, 8.71, 10.24], [3.92, 8.08, 5.36], [0.74, 3.68, 4.78], [9.13, 4.06, 2.56], [1.82, 6.14, 9.04], [4.64, 4.18, 9.45], [9.06, 0.03, 8.92], [6.05, 9.82, 5.19], [9.98, 2.21, 6.97], [3.97, 2.97, 2.34], [9.04, 7.06, 5.45], [1.81, 7.29, 1.79], [10.01, 4.06, 9.25], [6.35, 4.85, 1.67], [3.91, 7.16, 8.05], [0.76, 1.02, 4.54], [2.24, 3.23, 7.65], [2.44, 5.26, 6.11], [1.24, 2.09, 2.33], [5.16, 0.03, 7.82], [4.72, 5.33, 6.34], [1.86, 7.91, 6.66], [9.33, 6.63, 8.3], [6.77, 2.15, 1.95], [0.58, 8.7, 9.15], [10.08, 10.22, 2.49], [3.07, 9.22, 9.26], [8.93, 1.31, 0.64], [9.36, 7.36, 2.55], [3.42, 6.03, 3.49], [8.96, 5.81, 0.46], [6.9, 6.6, 6.69], [4.88, 2.72, 7.16], [3.64, 1.45, 9.33], [6.54, 0.83, 9.97], [6.15, 7.2, 4.31], [1.5, 4.61, 2.37], [7.44, 3.34, 9.78]], "Si": [[1.96, 6.1, 2.85], [7.36, 1.03, 1.01], [1.0, 5.15, 5.43], [3.6, 0.11, 8.35], [6.14, 8.77, 1.33], [8.61, 7.17, 1.16]]}}, "density": {"method": "The volume that VASP's r²SCAN+rVV10 gave after the learned potential's quench.", "known_error": "It was 4% from the measured density (root mean square) in 45 oxide glasses and dense films.", "g_per_cm3": 5.62}, "thermal_conductivity": {"method": "Calculated by the harmonic theory of Allen and Feldman, in r²SCAN+rVV10 without spin, by our plane-wave PAW DFT code. That relaxed the cell's atoms again at its volume, to 0.003 eV/Å, and found its force constants by perturbation theory, at 500 eV and Γ. They were interpolated to 4×4×4 wavevectors, with the long-ranged forces of the Born charges. A mode's diffusivity sums its couplings to the others by the heat flux, and we gave that sum's delta function a Gaussian's standard deviation of 1.4 meV, which is four spacings of the lower half of the modes. The modes have Bose–Einstein statistics, and the structure is frozen at every temperature. Anharmonicity, the long free paths of sound waves, any electrons' heat and a film's interfaces are left out.", "known_error": "It usually reads low, and it failed its check on films. For about 55 bulk oxide glasses at room temperature, it gave a median 0.8 of the measured value, and 0.65 to 1.1 for eight in ten. About a quarter of those were measured as diffusivities, which we multiplied by our own heat capacities. For 19 oxide and nitride films the median was 0.8 too, but that range was 0.5 to 1.6, and it predicted the changes between one laboratory's films no better than assuming none. In–Zn and In–Ga–Zn oxides read 0.45 to 0.75, and no oxide of Hf or Zr could be checked. Other temperatures are nearly unchecked, and the cold values can be much lower still, as Si₃N₄'s was at 100 K.", "at_300_k_w_per_m_k": 0.919, "along_x_y_and_z_at_300_k_w_per_m_k": [0.975, 0.927, 0.855], "by_temperature_w_per_m_k": {"100 K": 0.378, "150 K": 0.57, "200 K": 0.722, "250 K": 0.835, "300 K": 0.919, "400 K": 1.03, "500 K": 1.09, "600 K": 1.13}}, "dielectric_response": {"method": "Perturbation theory in r²SCAN+rVV10 by our DFT code, on a shifted 2×2×2 mesh, with the ions' part from the harmonic modes at Γ. One soft mode can dominate that part in a cell.", "known_error": "These weren't themselves checked against measurements. In 356 oxide cells both constants were a median 2% above those of a method in VASP, whose static constant erred by about 25% against measured oxides. That one was 1.6 to 1.8 times too high for five of nine films with much La or Zr, and only 0.4 to 0.6 of the four highest measured constants, those of Nb₂O₅, SrTa₂O₆, LaLuO₃ and a bismuth borate.", "electronic_dielectric_constant": 3.57, "static_dielectric_constant": 13.5, "mean_born_charges_e": {"Al": 2.91, "Hf": 4.52, "N": -2.48, "O": -2.08, "Si": 3.4}}, "run_times": ["r²SCAN+rVV10 relaxation, perturbation theory with a field and Allen–Feldman sums in our DFT code (98 atoms): 501 s on 16 vCPUs (AMD EPYC)."]}